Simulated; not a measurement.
{"formula": "LaAg3(CN)6·3H2O", "space_group": "P6_3/mcm", "property": "effective masses", "method": {"name": "r²SCAN+rVV10 without spin–orbit coupling or phonons, as the bare bands' conductivity masses, averaged over each edge's carriers at 300 K", "program": "The DFT code and BoltzTraP2 26.3.1", "known_error": "In our tests against HSE06 with spin–orbit coupling, r²SCAN's mean masses were 8% off for the electrons of 12 semiconductors and 13% off for the holes of nine, which were mostly too light."}, "notes": ["A carrier's mass is the harmonic mean over directions.", "The distance to the next band is the least at one k-point, among the states within 0.1 eV of the edge.", "The remaining notes are on the crystal's structure and ground state.", "r²SCAN+rVV10 puts Cu's and Ag's filled d levels too high, so such a compound's gap is typically 0.6 to 1.1 eV too narrow, and can close."], "caution": "Some of these results are doubtful; see the notes after them.", "structure": {"cell": {"a": 6.389, "c": 19.421}, "sites": [["Ag", "6f", 0.5, 0, 0], ["La", "2a", 0, 0, 0.25], ["C", "12k", 0.3563, 0, 0.0939], ["O", "6g", 0.6112, 0, 0.25], ["N", "12k", 0.279, 0, 0.148], ["H", "12k", 0.4797, 0, 0.7098]], "relaxed_in": "r²SCAN+rVV10", "starting_structure": "a measured one from the Crystallography Open Database"}, "values": {"electron_mass_mₑ": 0.56, "electron_masses_by_direction_mₑ": {"in the ab plane": 0.38, "along c": 15}, "electron_density_of_states_mass_mₑ": 0.94, "effective_density_of_conduction_states_at_300_K_per_cm3": 2.3e+19, "conduction_bottom_at": "Γ", "distance_to_the_next_conduction_band_eV": 0.0, "hole_mass_mₑ": 2.0, "hole_masses_by_direction_mₑ": {"in the ab plane": 1.4, "along c": 12}, "hole_density_of_states_mass_mₑ": 3.2, "effective_density_of_valence_states_at_300_K_per_cm3": 1.4e+20, "valence_top_at": "Γ", "distance_to_the_next_valence_band_eV": 0.0}, "ground_state": {"method": "r²SCAN+rVV10", "program": "dft", "energy_above_hull_meV_per_atom": 321, "magnetic_order": "none"}, "notes_on_the_results": {"notes": ["Two bands meet at the valence top, to within 5 meV.", "A check of the slopes at some points suggests that the interpolation makes the holes about 10% too heavy.", "The remaining notes are on the crystal's structure and ground state.", "Its volume ends 7% smaller than in the measured structure from which it began."]}, "run_times": {"this_property": ["r²SCAN+rVV10 single point with band energies, 5 runs (50 atoms, 32 k-points): from 14 s (bands at 16 k-points) to 79 s (bands at 320 k-points) on 16 vCPUs (AMD EPYC), summing to 3.5 min.", "BoltzTraP2, band interpolation and Boltzmann transport (50 atoms, 6 bands, 70 irreducible k-points): 3 s on 4 vCPUs (AMD EPYC).", "Together these used 55 vCPU-minutes."]}}